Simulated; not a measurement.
{"formula": "HfNiPb", "space_group": "F-43m", "property": "band gap", "method": {"name": "HSE06, without phonons or spin–orbit coupling, but for the values that name the coupling", "program": "dft", "known_error": "In our tests on eight compounds of Cr, Fe, Co or Ni without moments, HSE06's gap was always wider than the measured one, by 0.5 to 2.3 eV, about as much as it lay above plain r²SCAN's."}, "notes": ["The change that spin–orbit coupling makes to the gap is from HSE06 made self-consistent with it."], "structure": {"cell": {"a": 6.162}, "sites": [["Hf", "4a", 0, 0, 0], ["Ni", "4c", 0.25, 0.25, 0.25], ["Pb", "4b", 0.5, 0.5, 0.5]], "relaxed_in": "r²SCAN", "starting_structure": "a calculated one from the Alexandria database"}, "values": {"band_gap_eV": 0.29, "gap_type": "indirect", "valence_top_at": "Γ", "conduction_bottom_at": "X", "least_direct_gap_eV": 1.52, "least_direct_gap_at": "X", "band_gap_with_spin_orbit_eV": 0.27, "least_direct_gap_with_spin_orbit_eV": 1.01}, "ground_state": {"method": "r²SCAN", "program": "dft", "energy_above_hull_meV_per_atom": 0, "band_gap_eV": 0.35, "band_gap_with_spin_orbit_eV": 0.32, "magnetic_order": "none"}, "run_times": {"this_property": ["HSE06 single point (3 atoms, 6×6×6 k-mesh): 9 s on 16 vCPUs (Intel Xeon).", "HSE06 single point with band energies (3 atoms, 4×4×4 k-mesh, bands at 2 k-points): 13 s on 16 vCPUs (Intel Xeon).", "HSE06+SOC single point with band energies (3 atoms, 4×4×4 k-mesh, bands at 2 k-points): 72 s on 16 vCPUs (Intel Xeon).", "Together these used 25 vCPU-minutes."]}}